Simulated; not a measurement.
{"material": "amorphous Sb₁₀Se₉₀", "nominal_atomic_percent": {"Sb": 10.0, "Se": 90.0}, "how_its_cells_were_made": "A learned potential (a NEP) cooled 6 melts of about 100 atoms (starting temperature 1200 K) at 0.7 K/ps, under 0.3 GPa, and another, PET-MAD, annealed them. VASP, in r²SCAN+rVV10 without spin, then relaxed each glass's atoms and volume at 0 K. The melts were cooled under a load, which was chosen to bring six trial glasses near their measured densities. So fast a quench leaves more disorder than a real glass has, and the composition may really crystallise or unmix.", "cell": "Number 5 of 6. One cell's values scatter about the glass's.", "atoms_in_the_cell": {"Sb": 10, "Se": 90}, "structure": {"method": "A learned potential's quench, last relaxed in r²SCAN+rVV10 by our DFT code.", "cubic_cell_side_angstrom": 14.569, "positions_angstrom": {"Sb": [[6.61, 1.54, 13.5], [8.04, 4.79, 13.85], [9.42, 8.56, 13.92], [12.2, 12.6, 3.41], [3.89, 0.11, 8.65], [9.27, 9.53, 9.67], [9.04, 8.69, 3.07], [6.43, 9.0, 11.45], [13.3, 8.9, 3.67], [2.42, 2.53, 5.72]], "Se": [[11.61, 9.87, 12.18], [8.42, 7.24, 11.92], [10.45, 2.62, 6.99], [10.12, 6.83, 4.58], [6.0, 13.3, 7.84], [9.29, 11.16, 7.62], [7.29, 6.3, 7.17], [3.11, 8.45, 9.59], [0.6, 11.67, 12.11], [9.34, 2.13, 9.06], [14.33, 12.92, 4.86], [2.24, 6.11, 14.51], [5.42, 4.43, 9.93], [4.95, 12.31, 13.9], [7.28, 4.73, 5.39], [10.08, 13.96, 0.02], [13.99, 8.01, 9.69], [11.37, 10.37, 4.56], [0.85, 4.95, 13.0], [6.09, 10.4, 0.17], [3.62, 2.16, 2.11], [14.45, 3.26, 5.88], [11.45, 14.33, 5.25], [1.1, 6.48, 7.01], [6.81, 0.71, 6.74], [0.23, 14.41, 1.23], [8.48, 1.67, 4.11], [11.15, 2.82, 13.87], [5.42, 5.3, 13.64], [4.75, 5.32, 2.63], [1.6, 12.51, 1.28], [10.21, 2.3, 2.72], [12.28, 4.93, 11.01], [5.27, 2.22, 7.69], [2.75, 8.1, 3.8], [7.56, 5.04, 9.13], [3.9, 13.09, 1.31], [11.35, 6.76, 14.11], [8.01, 14.15, 3.09], [5.04, 14.2, 11.02], [6.82, 8.96, 8.89], [2.32, 14.44, 6.14], [14.13, 10.46, 9.34], [9.35, 14.15, 12.43], [8.39, 12.67, 4.92], [1.6, 1.88, 8.9], [9.83, 11.64, 0.59], [4.6, 7.7, 2.46], [4.85, 1.25, 3.89], [3.64, 9.25, 5.75], [7.22, 2.95, 1.0], [13.13, 12.42, 13.16], [7.71, 11.35, 1.61], [0.9, 5.24, 5.02], [4.88, 6.14, 11.5], [13.15, 10.02, 1.3], [13.93, 0.02, 13.6], [1.27, 11.26, 4.17], [7.87, 7.26, 1.17], [3.76, 13.76, 4.36], [6.43, 11.26, 4.79], [4.96, 4.8, 4.87], [12.77, 7.94, 12.62], [11.46, 12.05, 7.72], [3.41, 0.35, 12.53], [0.74, 7.15, 1.38], [2.07, 3.99, 9.78], [12.97, 3.59, 0.85], [0.18, 13.0, 8.58], [11.29, 4.73, 7.49], [11.83, 6.8, 2.98], [8.03, 2.99, 11.93], [3.62, 11.79, 8.31], [1.37, 7.75, 10.99], [7.28, 9.09, 4.99], [8.19, 10.94, 11.59], [12.14, 2.64, 11.85], [0.34, 3.05, 14.33], [1.46, 9.92, 6.19], [3.52, 10.71, 10.33], [4.2, 2.55, 13.05], [0.73, 9.41, 0.59], [13.16, 4.42, 8.92], [11.06, 13.67, 10.77], [12.92, 10.23, 7.28], [9.46, 14.37, 9.17], [1.55, 2.42, 3.24], [0.99, 13.52, 10.69], [12.17, 1.57, 3.96], [2.91, 5.41, 8.05]]}}, "density": {"method": "The volume that VASP's r²SCAN+rVV10 gave after the learned potential's quench.", "known_error": "It was about 4% under the measured density in 32 chalcogenide glasses and films.", "g_per_cm3": 4.47}, "thermal_conductivity": {"method": "Calculated by the harmonic theory of Allen and Feldman, in r²SCAN+rVV10 without spin, by our plane-wave PAW DFT code. That relaxed the cell's atoms again at its volume, to 0.003 eV/Å, and found its force constants by perturbation theory, at 300 eV and Γ. They were interpolated to 4×4×4 wavevectors. The long-ranged forces of the Born charges are left out in this cell, where the filled and empty levels at that k-point, which may be a defect's, lie within 0.5 eV, and the levels there are smeared by 0.05 eV. A mode's diffusivity sums its couplings to the others by the heat flux, and we gave that sum's delta function a Gaussian's standard deviation of 0.32 meV, which is four spacings of the lower half of the modes. The modes have Bose–Einstein statistics, and the structure is frozen at every temperature. Anharmonicity, the long free paths of sound waves, any electrons' heat and a film's interfaces are left out.", "known_error": "It usually reads low, and it failed its check on changes. For about 35 chalcogenide glasses and films at room temperature, it gave a median of about 0.75 of the measured value, and 0.6 to 1.15 for eight in ten. Most bulk selenides read about 0.7, as did Ge₂Sb₂Te₅, the best-measured film, while one laboratory's films and two Te-rich glasses mostly read high. It followed the changes among bulk Ge–Ga–Se glasses, but among like tellurides it did worse than assuming none. Other temperatures are unchecked, and many such glasses soften or crystallise below 600 K.", "cautions": ["Some of these results are doubtful; see the notes after them."], "at_300_k_w_per_m_k": 0.131, "along_x_y_and_z_at_300_k_w_per_m_k": [0.124, 0.135, 0.133], "by_temperature_w_per_m_k": {"100 K": 0.123, "150 K": 0.127, "200 K": 0.129, "250 K": 0.13, "300 K": 0.131, "400 K": 0.131, "500 K": 0.131, "600 K": 0.132}, "notes_on_the_results": {"cautions": ["In this cell, some interpolated modes away from Γ are imaginary, and are left out."]}}, "run_times": ["r²SCAN+rVV10 relaxation, perturbation theory and Allen–Feldman sums in our DFT code (100 atoms): 1,345 s on 16 vCPUs (AMD EPYC)."]}